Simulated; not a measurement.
{"formula": "ZrNiP2", "space_group": "Pnma", "property": "Bader charges", "method": {"name": "r²SCAN, with Bader's analysis of the density", "program": "our DFT code", "known_error": "In our tests on over 100 crystals, our DFT code's and VASP's mean charges of an element differed by 0.01 e in the median, and by about 0.3 e at most, in perchlorates, where our DFT code's match a calculation with all the electrons."}, "notes": ["Sites are numbered by element in the order of the structure's list, and are given only where an element's atoms differ by 0.05 e or more.", "A Bader charge is not an oxidation state: in a salt it's usually smaller, and in an alloy it also counts how the atoms share the space.", "Our own script averages the atoms' charges, and gives any maximum of the density on a bond between two like atoms of a non-metal or metalloid to those atoms.", "Electrons between the atoms, as in an electride, count as an atom's unless the density has a maximum there."], "caution": "The crystal's structure or ground state is in some doubt; see the notes after the results.", "values": {"mean_charges_e": {"Zr": 1.73, "Ni": 0.02, "P": -0.88}, "charges_of_unlike_sites_e": {"P1": -0.95, "P2": -0.8}, "mean_basin_volumes_Å3": {"Zr": 13.2, "Ni": 11.1, "P": 18.3}}, "structure": {"cell": {"a": 5.704, "b": 3.507, "c": 12.155}, "sites": [["Zr", "4c", 0.0126, 0.25, 0.1523], ["Ni", "4c", 0.0174, 0.25, 0.3967], ["P", "4c", 0.143, 0.25, 0.695], ["P", "4c", 0.2717, 0.25, 0.9551]], "relaxed_in": "r²SCAN", "starting_structure": "a calculated one from the Alexandria database"}, "ground_state": {"method": "r²SCAN", "program": "our DFT code", "energy_above_hull_meV_per_atom": 84, "magnetic_order": "none"}, "notes_on_the_results": {"notes": ["The remaining notes are on the crystal's structure and ground state.", "Another structure of this formula, one from the Materials Project in space group P4/nmm, lies 59 meV per atom below the crystal."]}, "run_times": {"this_property": ["Our DFT code, r²SCAN single point with Bader charges (16 atoms, 360 k-points): 27 s on 16 vCPUs (Intel Xeon)."]}}